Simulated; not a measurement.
{"formula": "KHf2N3", "space_group": "Cmcm", "property": "band gap", "method": {"name": "HSE06, without phonons or spin–orbit coupling, but for the values that name the coupling", "program": "dft", "known_error": "In our tests on 150 semiconductors to which it gave 1 to 4 eV, HSE06 missed the measured gap by 0.3 eV on average, and was up to about 1 eV too narrow in ionic ones."}, "notes": ["The change that spin–orbit coupling makes to the gap is from HSE06 made self-consistent with it.", "Coordinates of k are in the reciprocal axes of the conventional cell."], "values": {"band_gap_eV": 1.74, "gap_type": "direct", "valence_top_at": "Γ", "conduction_bottom_at": "Γ", "least_direct_gap_eV": 1.74, "band_gap_with_spin_orbit_eV": 1.71, "least_direct_gap_with_spin_orbit_eV": 1.71}, "structure": {"cell": {"a": 11.034, "b": 7.636, "c": 4.452}, "sites": [["K", "4c", 0, 0.1184, 0.25], ["Hf", "8g", 0.1725, 0.647, 0.25], ["N", "4c", 0, 0.7176, 0.25], ["N", "8g", 0.2086, 0.3677, 0.25]], "relaxed_in": "r²SCAN", "starting_structure": "a calculated one, made by putting other elements into a structure from the Materials Project or the Crystallography Open Database and relaxing it with the learned potential PET-OMat"}, "ground_state": {"method": "r²SCAN", "program": "dft", "energy_above_hull_meV_per_atom": 149, "band_gap_eV": 1.15, "band_gap_with_spin_orbit_eV": 1.14, "magnetic_order": "none"}, "notes_on_the_results": {"notes": ["The valence bands are as high at the zone-boundary point k = (1, 0, 0), to within 0.01 eV.", "The remaining notes are on the crystal's structure and ground state.", "The crystal lies 149 meV per atom above another structure of this formula, one from our own calculations in space group P-3m1."]}, "run_times": {"this_property": ["HSE06 single point with band energies, 2 runs (12 atoms): 13 s (36 k-points, bands at 1 k-point) and 34 s (90 k-points, bands at 6 k-points) on 16 vCPUs (AMD EPYC).", "HSE06+SOC single point with band energies (12 atoms, 36 k-points, bands at 1 k-point): 1.8 min on 16 vCPUs (AMD EPYC).", "Together these used 42 vCPU-minutes."]}}